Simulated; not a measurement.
{"formula": "HfAu4In", "space_group": "C2/m", "property": "plasma frequency and Fermi velocity", "method": {"name": "r²SCAN", "program": "The DFT code and BoltzTraP2 26.3.1", "known_error": "In our tests on 28 metals, its plasma frequencies missed the measured ones by 13% in the median and were mostly too high, most of all in the magnets Fe and FeSn, at 1.7 and 2.6 times the measured."}, "notes": ["BoltzTraP2 interpolated the bands from 1543 irreducible k-points. The sums over the Fermi surface are at 300 K, without spin–orbit coupling. The plasma frequency is Drude's, unscreened. All electrons are taken to have one mean free path λ, which isn't calculated. Correlations that make electrons heavier are left out."], "structure": {"cell": {"a": 9.301, "b": 3.668, "c": 7.086, "beta": 111.56}, "sites": [["Hf", "2a", 0, 0, 0], ["Au", "4i", 0.3356, 0, 0.1577], ["Au", "4i", 0.3339, 0, 0.677], ["In", "2c", 0, 0, 0.5]], "relaxed_in": "r²SCAN", "starting_structure": "a calculated one from the Alexandria database"}, "values": {"plasma_frequency_eV": 3.71, "rms_fermi_velocity_1e5_m_per_s": 7.59, "resistivity_times_mean_free_path_1e-16_ohm_m2": 28.5, "lowest_plasma_frequency_eV": 2.8, "highest_plasma_frequency_eV": 4.56, "resistivity_times_mean_free_path_along_best_axis_1e-16_ohm_m2": 20.1, "resistivity_times_mean_free_path_along_worst_axis_1e-16_ohm_m2": 44.7}, "ground_state": {"method": "r²SCAN", "program": "dft", "energy_above_hull_meV_per_atom": 9, "magnetic_order": "none"}, "notes_on_the_results": {"notes": ["The plasma frequency is 4.56 eV along b, 3.58 at 19° from [10−1] and 2.80 at 3° from [101], with a root mean square of 3.71. On their own k-mesh, these sums have 0.17 states per eV and atom at the Fermi level.", "The resistivity times λ is 20.1 × 10⁻¹⁶ Ω m² along b, 30.1 at 19° from [10−1] and 44.7 at 2° from [101], with a harmonic mean of 28.5."]}, "run_times": {"this_property": ["r²SCAN single point with band energies, 5 runs (6 atoms, 480 k-points): from 10 s (bands at 209 k-points) to 24 s (bands at 1,543 k-points) on 16 vCPUs (AMD EPYC), summing to 75 s.", "BoltzTraP2, band interpolation and Boltzmann transport, 3 runs (6 atoms, 4 bands): from 11 s (209 irreducible k-points) to 15 s (1,543 irreducible k-points) on 4 vCPUs (AMD EPYC), summing to 37 s.", "Together these used 22 vCPU-minutes."]}}